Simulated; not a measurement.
{"formula": "CoFeCr4S8", "space_group": "F-43m", "property": "Bader charges", "method": {"name": "r²SCAN, with Bader's analysis of the density", "program": "our DFT code", "known_error": "In our tests on over 100 crystals, our DFT code's and VASP's mean charges of an element differed by 0.01 e in the median, and by about 0.3 e at most, in perchlorates, where our DFT code's match a calculation with all the electrons."}, "notes": ["A Bader charge is not an oxidation state: in a salt it's usually smaller, and in an alloy it also counts how the atoms share the space.", "Our own script averages the atoms' charges, and gives any maximum of the density on a bond between two like atoms of a non-metal or metalloid to those atoms.", "The remaining notes are on the crystal's structure and ground state.", "r²SCAN's large moments can open a gap in a chalcogenide or pnictide of Fe, Co or Ni that is really a metal, as FeSe is, though a real gap may also be over twice as wide.", "r²SCAN can choose the wrong magnetic order, or give one to a crystal that really has none."], "structure": {"cell": {"a": 9.939}, "sites": [["Co", "4a", 0, 0, 0], ["Fe", "4c", 0.25, 0.25, 0.25], ["Cr", "16e", 0.6251, 0.6251, 0.6251], ["S", "16e", 0.3839, 0.3839, 0.3839], ["S", "16e", 0.8669, 0.8669, 0.8669]], "relaxed_in": "r²SCAN", "starting_structure": "a calculated one from the Alexandria database"}, "values": {"mean_charges_e": {"Co": 0.95, "Fe": 1.11, "Cr": 1.42, "S": -0.97}, "mean_basin_volumes_Å3": {"Co": 13.2, "Fe": 13.1, "Cr": 9.6, "S": 22.6}}, "ground_state": {"method": "r²SCAN", "program": "our DFT code", "energy_above_hull_meV_per_atom": null, "magnetic_order": "ferrimagnetic"}, "notes_on_the_results": {"notes": ["The remaining notes are on the crystal's structure and ground state.", "The d electrons can settle in several states here, and a plain start needn't reach the lowest. So after a first relaxation and search of the magnetic orders, our DFT code searched for it, on coarse settings and with no symmetry imposed. The r²SCAN structure and order were then found again, starting from that search's orbitals, which may have less symmetry than the structure that is given. A lower state may still exist, as in a larger cell. The crystal isn't compared with competing phases, since their orbitals weren't searched in that way."]}, "run_times": {"this_property": ["Our DFT code, r²SCAN single point with Bader charges (14 atoms, 192 k-points, spin-polarised): 98 s on 4 vCPUs (Intel Xeon)."]}}